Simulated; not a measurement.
{"formula": "SrCa3Ge2", "space_group": "Pmc2_1", "property": "Seebeck coefficient against doping and temperature", "of": {"carriers": "holes"}, "method": {"name": "Boltzmann equation at a constant relaxation time, on r²SCAN's bands with spin–orbit coupling", "program": "The DFT code and BoltzTraP2 26.3.1", "known_error": "In our tests on 18 doped crystals with gaps under 1 eV in r²SCAN, it missed 76 measured coefficients by 24 μV/K in the median, and nine in ten by under 100. Our checks add no k-points between the lines that a note describes, so a value can occasionally be off by several times what they show, above all where many bands cross near an edge, as in a supercell."}, "notes": ["Each mass is that of one parabolic band with as many holes and the same conductivity or Seebeck coefficient. Those are of the holes alone, and count the undoped crystal's own among them.", "The values without an axis are for grains of all orientations side by side.", "While one sign of carrier conducts, the coefficient depends on how the relaxation time changes with energy, and not on its length. The second set of values has scattering in proportion to the density of states, which in doped crystals missed measurements by more, nearly always falling short, and sometimes had the wrong sign.", "The highest power factor is sought among the dopings of 10¹⁷ to 10²¹ per cm³ that give the coefficient the carriers' own sign, and leave the Fermi level within 0.5 eV of the gap.", "Doping only moves the Fermi level in the static crystal's bands, which is crude at 10²¹ per cm³. Phonon drag and polarons are left out, and whether the crystal can be so doped or so heated isn't calculated."], "caution": "Some of these results are doubtful; see the notes after them.", "structure": {"cell": {"a": 4.894, "b": 9.051, "c": 7.909}, "sites": [["Sr", "2a", 0, 0.071, 0], ["Ca", "2a", 0, 0.33, 0.3693], ["Ca", "2b", 0.5, 0.1798, 0.6684], ["Ca", "2b", 0.5, 0.4262, 0.0429], ["Ge", "2a", 0, 0.3563, 0.7557], ["Ge", "2b", 0.5, 0.1489, 0.2795]], "relaxed_in": "r²SCAN", "starting_structure": "a calculated one from the Alexandria database"}, "values": {"net_doping_per_cm3": [1e+18, 1e+19, 1e+20, 1e+21], "seebeck_coefficient_microvolt_per_K": {"300 K": [502, 307, 135, 48], "600 K": [598, 419, 231, 92], "900 K": [-125, 413, 299, 135]}, "seebeck_coefficient_with_scattering_by_density_of_states_microvolt_per_K": {"300 K": [438, 244, 74, -10], "600 K": [446, 339, 151, 5], "900 K": [-367, 110, 208, 42]}, "seebeck_coefficient_by_axis_microvolt_per_K": {"a": {"300 K": [554, 360, 198, 75], "600 K": [636, 501, 310, 133], "900 K": [-298, 386, 364, 181]}, "b": {"300 K": [509, 313, 134, 97], "600 K": [589, 439, 256, 150], "900 K": [-354, 345, 344, 189]}, "c": {"300 K": [495, 300, 125, 23], "600 K": [588, 395, 204, 54], "900 K": [236, 436, 263, 91]}}, "conductivity_over_relaxation_time_1e18_per_ohm_m_s": {"300 K": [0.044, 0.43, 3.7, 20], "600 K": [0.03, 0.29, 2.6, 16], "900 K": [0.11, 0.21, 1.8, 13]}, "conductivity_over_relaxation_time_by_axis_1e18_per_ohm_m_s": {"a": {"300 K": [0.015, 0.15, 1.5, 24], "600 K": [0.018, 0.17, 1.8, 19], "900 K": [0.17, 0.19, 1.6, 15]}, "b": {"300 K": [0.0076, 0.075, 0.66, 3.5], "600 K": [0.0055, 0.053, 0.49, 3.7], "900 K": [0.045, 0.049, 0.39, 3.3]}, "c": {"300 K": [0.11, 1.1, 8.8, 32], "600 K": [0.065, 0.64, 5.7, 26], "900 K": [0.11, 0.38, 3.4, 19]}}, "undoped_seebeck_coefficient_microvolt_per_K": {"600 K": -305, "900 K": -260}, "undoped_seebeck_coefficient_with_scattering_by_density_of_states_microvolt_per_K": {"600 K": -559, "900 K": -380}, "undoped_seebeck_coefficient_by_axis_microvolt_per_K": {"a": {"600 K": -553, "900 K": -376}, "b": {"600 K": -540, "900 K": -428}, "c": {"600 K": 273, "900 K": 81}}, "undoped_conductivity_over_relaxation_time_1e18_per_ohm_m_s": {"600 K": 0.0072, "900 K": 0.12}, "undoped_conductivity_over_relaxation_time_by_axis_1e18_per_ohm_m_s": {"a": {"600 K": 0.012, "900 K": 0.21}, "b": {"600 K": 0.0029, "900 K": 0.057}, "c": {"600 K": 0.0064, "900 K": 0.099}}, "undoped_carriers_of_each_sign_per_cm3": {"600 K": 6.3e+16, "900 K": 1.5e+18}, "fermi_level_below_the_valence_band_top_eV": {"300 K": [-0.09, -0.03, 0.05, 0.2], "600 K": [-0.25, -0.13, 0.0, 0.17], "900 K": [-0.39, -0.27, -0.08, 0.13]}, "conductivity_mass_in_electron_masses": {"300 K": [0.64, 0.65, 0.77, 1.4], "600 K": [0.97, 0.97, 1.1, 1.7], "900 K": [1.5, 1.5, 1.6, 2.2]}, "seebeck_mass_in_electron_masses": {"300 K": [1.1, 1.1, 1.1, 1.6], "600 K": [1.3, 1.3, 1.4, 1.6], "900 K": [1.5, 1.6, 1.6, 1.8]}, "highest_power_factor_over_relaxation_time_1e10_W_per_m_K2_s": {"300 K": 6.8, "600 K": 17, "900 K": 24}, "doping_at_that_power_factor_per_cm3": {"300 K": 8e+19, "600 K": 3e+20, "900 K": 6e+20}, "seebeck_coefficient_at_that_power_factor_microvolt_per_K": {"300 K": 148, "600 K": 153, "900 K": 169}, "gap_of_these_bands_eV": 0.69}, "ground_state": {"method": "r²SCAN", "program": "dft", "energy_above_hull_meV_per_atom": 6, "magnetic_order": "none"}, "notes_on_the_results": {"notes": ["The undoped crystal's own electrons and holes change the coefficient by 10 μV/K or more up to 10¹⁸ per cm³ at 600 K and up to 10¹⁹ at 900 K, and the second set's often at heavier doping and lower temperature too. Those values, of which some even have their sign reversed, hang on the gap, and on giving electrons and holes the same relaxation time. r²SCAN usually makes a gap too narrow. HSE06 gives these bands a gap of 0.81 eV.", "The bands have a gap of 0.69 eV, against a gap of 0.70 eV without spin–orbit coupling.", "Within 0.3 eV of their top, the valence bands have maxima at Γ (one valley), at Γ (one valley, 0.14 eV lower), at a point near k = (0.11, 0.5, 0) (2 valleys, 0.19 eV lower) and at the zone-boundary point k = (0, 0.5, 0) (one valley, in one spin–orbit branch, 0.23 eV lower). Here k is in the reciprocal axes of the conventional cell. Valleys with a barrier of under 15 meV between them count as one. Where the coupling parts the spins, a valley that is named for a point may lie beside it. Where two bands cross, the interpolation can make the crossing look like a valley.", "The sums count the calculated bands' states within 1.2 eV of the band edges, with BoltzTraP2's limit on the Fermi function's argument (fd._FD_XMAX) set to 60. For the second set, our script finds the mean squared velocity at each energy in bins of 0.005 meV, on up to eight randomly shifted k-meshes.", "BoltzTraP2 interpolated the bands from 512 k-points that symmetry leaves distinct, and misses further points near the edges by about 1 meV. The crystal's lattice planes lie up to 9.1 Å apart, so each k-point near a band edge was put on a line of 12 across the zone, at right angles to those planes. As a check, the sums were repeated with lines of half as many, and with a Fourier series that is smoother from one line to the next, each time with other random shifts. That changes the given tables of Seebeck coefficients and conductivities by 3% or less, with a coefficient's size taken as at least 86 μV/K and at most 500.", "The undoped values hang on the gap, and the coefficient above all on the assumption that electrons and holes have the same relaxation time. At 600 K they hold only for a perfect crystal, since a real one's defects can outnumber so few carriers. At 300 K so few carriers cross the gap that they aren't given.", "The remaining notes are on the crystal's structure and ground state.", "At its size, the gap in r²SCAN is typically 20 to 40% too narrow, by our tests, and can be under half the real one."]}, "run_times": {"this_property": ["r²SCAN+SOC single point with band energies, 4 runs (12 atoms, 48 k-points): from 30 s (bands at 28 k-points) to 76 s (bands at 70 k-points) on 16 vCPUs (AMD EPYC), summing to 3.5 min.", "r²SCAN+SOC single point with band energies, 2 runs (12 atoms, 48 k-points): 7.1 min (bands at 156 k-points) and 10 min (bands at 157 k-points) on 16 vCPUs (Intel Xeon).", "BoltzTraP2, band interpolation and Boltzmann transport, 3 runs (12 atoms, 34 bands): from 29 s to 47 s (both of those: 512 irreducible k-points) on 4 vCPUs (AMD EPYC), summing to 2.0 min.", "BoltzTraP2, band interpolation and search for valleys (12 atoms, 34 bands, 205 irreducible k-points): 8 s on 4 vCPUs (AMD EPYC).", "Together these used 5.6 vCPU-hours."]}}